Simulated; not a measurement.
{"formula": "Fr3Mn2Cl8", "space_group": "C2/m", "property": "relaxed structure and formation energy", "method": {"name": "r²SCAN+U+rVV10 (U = 1.7 eV on Mn)", "program": "dft", "known_error": "On oxides and halides with a U in our tests, it missed measured formation enthalpies by 0.03 eV per atom and volumes by 2% on average."}, "notes": ["DFT took every step of the relaxation. No distortion of lower symmetry was looked for, except any that an order of spins or orbitals brings, so the crystal may be unstable against one.", "The values with spin–orbit coupling rest on a further run, with no atom moved and the spins started along c. All the others leave it out.", "The hull is built from a list of measured and predicted phases of these elements, in the same method. Most of those were relaxed by a learned potential and then loosely by DFT, which in a few left the potential's cell as it was.", "The energies of the metals with a U, and of O₂, F₂ and Cl₂, each have a shift that is fitted to measured formation enthalpies.", "The states at the Fermi level are averaged over about 0.1 eV.", "A label such as Fr1 counts that element's sites, in the structure's order.", "The formation energy is relative to bcc Fr (a calculated form, as the solid has never been made), Mn's fitted energy and Cl₂'s fitted energy.", "Nearly all the compounds of Fr from which the hull is built are copies of like elements' compounds, so a missing competing phase is likelier than usual.", "Francium has no stable isotope, so this crystal is radioactive.", "r²SCAN+U+rVV10 can choose the wrong magnetic order, or give one to a crystal that really has none."], "caution": "Some of these results are doubtful; see the notes after them.", "structure": {"cell": {"a": 12.249, "b": 7.388, "c": 10.65, "beta": 115.9}, "sites": [["Fr", "2a", 0, 0, 0], ["Fr", "4i", 0.2065, 0, 0.6214], ["Mn", "4i", 0.406, 0, 0.2228], ["Cl", "4i", 0.2792, 0, 0.3291], ["Cl", "4i", 0.3319, 0, 0.9842], ["Cl", "8j", 0.0163, 0.2374, 0.3005]], "relaxed_in": "r²SCAN+U+rVV10 (U = 1.7 eV on Mn)", "before_relaxation": {"source": "a guess, made by putting other elements into another crystal's structure, with its cell estimated from like compounds, by learned potentials and a fit to DFT's volumes", "space_group": "R-3m", "cell": {"a": 7.377, "c": 28.742}, "sites": [["Fr", "3a", 0, 0, 0], ["Fr", "6c", 0, 0, 0.2069], ["Mn", "6c", 0, 0, 0.4078], ["Cl", "6c", 0, 0, 0.3269], ["Cl", "18h", 0.1634, 0.8366, 0.103]]}}, "values": {"formation_energy_eV_per_atom": -1.795, "energy_above_hull_meV_per_atom": 82, "band_gap_eV": 0.0, "states_at_fermi_level_per_eV_per_atom": 0.46, "unenhanced_sommerfeld_coefficient_mJ_per_K2_per_mol_of_atoms": 1.08, "density_g_per_cm3": 4.07, "volume_Å3_per_atom": 33.34, "magnetic_order": "ferromagnetic", "kind_of_order_is_decided_in_this_method": false, "net_moment_μB_per_formula_unit": 9.0, "formation_energy_with_spin_orbit_eV_per_atom": -1.794, "band_gap_with_spin_orbit_eV": 0.0, "states_at_fermi_level_with_spin_orbit_per_eV_per_atom": 0.46, "dimensions_of_bonding": 3, "is_polar": false, "nearest_neighbours_Å": {"Mn–Cl": 2.29, "Fr–Cl": 3.48}, "neighbours": {"Fr1": "12 Cl (6 at 3.58 to 3.68 and 6 at 4.14 to 4.20 Å)", "Fr2": "10 Cl at 3.48 to 3.72 Å", "Mn": "4 Cl (2 at 2.29 and 2 at 2.30 Å) [MnCl₄ tetrahedron, angles 104 to 122°]", "Cl1": "1 Mn at 2.29 Å and 4 Fr (1 at 3.59, 1 at 3.68 and 2 at 3.72 Å)", "Cl2": "1 Mn at 2.29 Å and 4 Fr (1 at 3.48, 1 at 4.14 and 2 at 4.20 Å)", "Cl3": "1 Mn at 2.30 Å and 4 Fr at 3.58 to 3.68 Å"}, "lowest_mixture_of_other_formulas": [{"formula": "FrMnCl3", "space_group": "R-3m", "share_of_atoms": 0.577, "formation_energy_eV_per_atom": -1.957, "structure_is_by_analogy": true}, {"formula": "Fr2MnCl6", "space_group": "Fm-3m", "share_of_atoms": 0.346, "formation_energy_eV_per_atom": -1.669, "structure_is_by_analogy": true}, {"formula": "FrCl", "space_group": "Pm-3m", "share_of_atoms": 0.077, "formation_energy_eV_per_atom": -2.21, "structure_is_by_analogy": true}], "energy_above_that_mixture_meV_per_atom": 82}, "notes_on_the_results": {"notes": ["The crystal's relaxation began in space group R-3m with 13 atoms in the primitive cell, and didn't keep that symmetry.", "Another structure of this formula, one built by analogy with a form of Cs₃Mn₂Cl₈, in space group R-3m, lies 3 meV per atom above the crystal, which counts as a tie, and has nearly the same volume.", "The magnetic order is undecided, since the lowest states are too close to rank with confidence.", "Occupations of the d shells' natural orbitals, out of 1 for each spin, with U = 1.7 eV on Mn: Mn, majority 1.00 × 2, 0.99 × 2, 0.83 and minority 0.12, 0.10, 0.09, 0.06, 0.05.", "The electrons with a U may settle in several states, and this is the lowest that a search found in this cell.", "The crystal comes out as a metal with its U, which suits insulators: a U favours moments, and an order of charges or orbitals that would open a gap can be missed."]}, "run_times": {"relaxation_and_ground_state": ["r²SCAN+U+rVV10 single point, 7 runs (13 atoms, spin-polarised): from 72 s (49 k-points, light settings) to 3.2 min (24 k-points) on 4 vCPUs (Intel Xeon), summing to 14 min.", "r²SCAN+U+rVV10 single point, 39 runs (spin-polarised): from 29 s (13 atoms, 98 k-points, light settings) to 6.2 min (26 atoms, 128 k-points) on 16 vCPUs (Intel Xeon), summing to 51 min.", "r²SCAN+U+rVV10 single point (52 atoms, 64 k-points, spin-polarised, light settings): 3.4 min on 32 vCPUs (Intel Xeon).", "r²SCAN+U+rVV10 search for the lowest filling of the orbitals, 3 runs (13 atoms, spin-polarised, light settings): from 61 s to 2.3 min (both of those: 9 k-points) on 4 vCPUs (Intel Xeon), summing to 5.2 min.", "r²SCAN+U+rVV10 relaxation, 5 runs (spin-polarised): from 4.0 min (13 atoms, 108 k-points, 6 steps) to 42 min (26 atoms, 128 k-points, 5 steps) on 16 vCPUs (Intel Xeon), summing to 1.7 h.", "r²SCAN+U+rVV10 single point with band energies, 2 runs (13 atoms, 216 k-points, spin-polarised): 2.0 min (bands at 17 k-points) and 2.4 min (bands at 168 k-points) on 16 vCPUs (Intel Xeon).", "r²SCAN+U+rVV10 single point with density of states (13 atoms, 48 k-points, 384-point k-mesh for the density of states, spin-polarised): 71 s on 16 vCPUs (Intel Xeon).", "r²SCAN+U+rVV10+SOC single point with density of states (13 atoms, 48 k-points, 384-point k-mesh for the density of states): 7.6 min on 16 vCPUs (Intel Xeon).", "Together these used 48 vCPU-hours."]}}